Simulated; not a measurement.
{"formula": "KCu2(SeO4)2(OH)2", "space_group": "C2/m", "property": "a calculation that gave no result", "of": {"calculation": "a fit to the energies of spin orders", "settings": {"transition": "Néel"}}, "method": {"name": "a fit to the energies of spin orders, for the crystal as relaxed in r²SCAN", "program": "The DFT code for the ground state"}, "notes": ["The remaining notes are on the crystal's structure and ground state.", "r²SCAN can choose the wrong magnetic order, or give one to a crystal that really has none."], "caution": "Some of these results are doubtful; see the notes after them.", "structure": {"cell": {"a": 11.873, "b": 7.095, "c": 6.764, "beta": 115.18}, "sites": [["K", "2a", 0, 0, 0], ["Cu", "4f", 0.25, 0.25, 0.5], ["H", "4i", 0.2809, 0, 0.3009], ["Se", "4i", 0.2886, 0, 0.8832], ["O", "4i", 0.1384, 0, 0.7719], ["O", "4i", 0.2425, 0, 0.4061], ["O", "4i", 0.3601, 0, 0.147], ["O", "8j", 0.1603, 0.3087, 0.2047]], "relaxed_in": "r²SCAN", "starting_structure": "a calculated one from the Alexandria database"}, "ground_state": {"method": "r²SCAN", "program": "dft", "energy_above_hull_meV_per_atom": 61, "magnetic_order": "antiferromagnetic", "kind_of_order_is_decided_in_this_method": false}, "notes_on_the_results": {"notes": ["Those differ slightly, which adds to the error of any difference between the runs, and can by itself fail a check.", "The calculation in r²SCAN gave no ordering temperature. The couplings were to be fitted to the energies of collinear orders. 15 runs were made, in cells of up to 34 atoms, of which 6 are left out, for moments that changed their sizes or directions. The k-meshes have 40 to 80 points. The order's distortion, which is averaged out of the structure, is left out of these runs too. It lowers the calculated order, so the model can understate that order's stability and its ordering temperature. That leaves too few to fix the couplings, so there are no values. Spins that turn over or change size with their order don't follow a Heisenberg model.", "The remaining notes are on the crystal's structure and ground state.", "The magnetic order is undecided, since the lowest states are too close to rank with confidence.", "The gap depends on the order: in r²SCAN and on the same k-points, another state, with a net moment of 1.0 μB per formula unit, has no gap.", "In its magnetic order, a distortion shifts atoms by up to 0.01 Å, which is averaged out in the structure that is given.", "Without a U, the gap in r²SCAN of a compound with moments on an open d shell can be several times too narrow."]}, "run_times": {"this_calculation": ["r²SCAN single point, 17 runs (spin-polarised): from 8 s (34 atoms, 48 k-points) to 60 s (34 atoms, 40 k-points) on 16 vCPUs, summing to 8.1 min.", "r²SCAN single point, 2 runs (17 atoms, 80 k-points, spin-polarised): 48 to 65 s each on 16 vCPUs (Intel Xeon).", "Together these used 2.7 vCPU-hours."]}}